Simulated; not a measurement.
{"formula": "Tl3Pb2NpTe6", "space_group": "C2/m", "property": "electric field gradients and quadrupole couplings", "method": {"name": "r²SCAN+rVV10", "program": "dft", "known_error": "These runs use the DFT code's usual PAW data, as the ground state did."}, "notes": ["The gradients are for atoms at rest. Vzz is the tensor's principal value of largest size. A site's number counts its element's sites in the structure's order.", "Spin–orbit coupling is left out, which can move the gradients at and beside Tl, Pb, Np and Te. In our tests it moved some heavy elements' by next to nothing, and Bi's in Bi₂Se₃ by over half.", "We haven't compared a gradient at Tl1, Tl2 and Pb with measurement, so the known error doesn't cover it.", "The gradients are those of the magnetic state, whose order, uneven filling of the orbitals or slight distortion can give a site a gradient or an asymmetry that the structure's symmetry forbids. Where it makes a site's atoms differ, the largest is given.", "The remaining notes are on the crystal's structure and ground state.", "A partly filled 5f shell has several states in r²SCAN, and a calculation can end in one that is up to 0.1 eV per atom above the lowest, with another gap and another ranking of the magnetic orders. In our tests, r²SCAN's volumes for metals with moments on uranium, plutonium or americium ran from 6% too small to 15% too large.", "The ground state's moments on neptunium are the spins alone, without the orbital moments that spin–orbit coupling brings. The real moments on neptunium, and their order, may be quite different, and in many such metals they vanish.", "DFT can miss strong correlation in the 5f bands of neptunium, so the real states at the Fermi level may be quite different.", "r²SCAN+rVV10 can give a metal moments that are too large, or that the real one lacks, and can choose the wrong order."], "caution": "Some of these results are doubtful; see the notes after them.", "structure": {"cell": {"a": 7.896, "b": 13.628, "c": 8.16, "beta": 108.79}, "sites": [["Tl", "2a", 0, 0, 0], ["Tl", "4g", 0, 0.3277, 0], ["Pb", "4h", 0, 0.1642, 0.5], ["Np", "2d", 0, 0.5, 0.5], ["Te", "4i", 0.2649, 0, 0.7359], ["Te", "8j", 0.2335, 0.3418, 0.7276]], "relaxed_in": "r²SCAN+rVV10", "starting_structure": "a calculated one from the Alexandria database"}, "values": {"sites": {"Tl1": {"Vzz_1e21_V_per_m2": 10.6, "asymmetry": 0.21}, "Tl2": {"Vzz_1e21_V_per_m2": -4.11, "asymmetry": 0.09}, "Pb": {"Vzz_1e21_V_per_m2": -3.65, "asymmetry": 0.54, "Vzz_axis": "at 49° to its shortest bond (to Te)"}, "Np": {"Vzz_1e21_V_per_m2": null}, "Te1": {"Vzz_1e21_V_per_m2": -11.5, "asymmetry": 0.2}, "Te2": {"Vzz_1e21_V_per_m2": -12.1, "asymmetry": 0.16}}}, "ground_state": {"method": "r²SCAN+rVV10", "program": "dft", "energy_above_hull_meV_per_atom": 55, "magnetic_order": "ferromagnetic", "kind_of_order_is_decided_in_this_method": false}, "notes_on_the_results": {"notes": ["In 10²¹ V/m², Vzz comes out as −10.2 (asymmetry 0.28) at Np. That isn't given as a value, since the f shell may be partly filled, and this calculation can't be relied on for which of its orbitals are filled.", "By Löwdin's projections in the DFT code, Pb's p orbital along the axis of Vzz holds 0.61 electrons, and the two across it 0.60 each on average. These counts move charge from anions to cations, so they compare only between sites with like neighbours, and to about 0.03 electron. In our tests an imbalance of under 0.2 electron followed the gradient poorly.", "At Tl1, Tl2, Te1 and Te2, a coarser mesh of k-points may change the gradient by up to a quarter, or by 0.04 × 10²¹ V/m² where it is small.", "The remaining notes are on the crystal's structure and ground state.", "The magnetic order is undecided, since the states that were compared may fill their orbitals differently."]}, "run_times": {"this_property": ["r²SCAN+rVV10 single point with electric field gradients (12 atoms, 8×8×8 k-mesh, spin-polarised): 3.1 min on 16 vCPUs (Intel Xeon).", "r²SCAN+rVV10 single point with electric field gradients on a coarser k-mesh as a check (12 atoms, 240 k-points, spin-polarised): 7.1 min on 16 vCPUs (Intel Xeon).", "r²SCAN+rVV10 single point (12 atoms, 240 k-points, spin-polarised): 5.9 min on 16 vCPUs (Intel Xeon).", "Together these used 4.3 vCPU-hours."]}}